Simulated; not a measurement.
{"formula": "Hf7TiO16", "space_group": "P1", "property": "electric field gradients and quadrupole couplings", "method": {"name": "r²SCAN", "program": "dft", "known_error": "In our tests on 74 crystals, 83 quadrupole couplings of various elements lay typically 10% from the measured ones, and within 25% four times in five, though small ones can be far off."}, "notes": ["The gradients are for atoms at rest. Vzz is the tensor's principal value of largest size. A coupling is the size of eQVzz/h, for the isotope's tabulated quadrupole moment Q (Stone, IAEA, INDC(NDS)-0833, 2021). A site's number counts its element's sites in the structure's order.", "Spin–orbit coupling is left out, which can move the gradients at and beside Hf. In our tests it moved some heavy elements' by next to nothing, and Bi's in Bi₂Se₃ by over half.", "The remaining notes are on the crystal's structure and ground state.", "In a wide-gap oxide of Ti, V, Nb, Ta, Mo or W, the gap in r²SCAN is typically 0 to 15% below the measured edge of absorption, by our tests."], "caution": "Some of these results are doubtful; see the notes after them.", "structure": {"cell": {"a": 7.06, "b": 7.124, "c": 7.235, "alpha": 118.87, "beta": 119.17, "gamma": 90.49}, "sites": [["Hf", "1a", 0, 0, 0], ["Hf", "1a", 0.0075, 0.5163, 0.0634], ["Hf", "1a", 0.0269, 0.5351, 0.5632], ["Hf", "1a", 0.4781, 0.4805, 0.4979], ["Hf", "1a", 0.4913, 0.5043, 0.9958], ["Hf", "1a", 0.5164, 0.0303, 0.5565], ["Hf", "1a", 0.9709, 0.9864, 0.4948], ["Ti", "1a", 0.5167, 0.0335, 0.071], ["O", "1a", 0.0901, 0.3517, 0.2545], ["O", "1a", 0.1578, 0.5201, 0.8902], ["O", "1a", 0.1704, 0.915, 0.8098], ["O", "1a", 0.2937, 0.1664, 0.6597], ["O", "1a", 0.3516, 0.706, 0.3921], ["O", "1a", 0.3646, 0.1249, 0.3001], ["O", "1a", 0.3793, 0.6273, 0.7487], ["O", "1a", 0.4819, 0.3355, 0.1593], ["O", "1a", 0.5891, 0.8594, 0.2433], ["O", "1a", 0.6491, 0.0246, 0.9026], ["O", "1a", 0.6568, 0.4096, 0.7998], ["O", "1a", 0.8001, 0.6686, 0.6678], ["O", "1a", 0.8363, 0.2129, 0.3938], ["O", "1a", 0.8638, 0.6293, 0.3029], ["O", "1a", 0.8755, 0.1294, 0.7555], ["O", "1a", 0.9851, 0.8443, 0.1669]], "relaxed_in": "r²SCAN", "starting_structure": "an ordered model of a disordered alloy, made by putting other elements into a structure from the Materials Project or the Crystallography Open Database and relaxing it with the learned potential PET-OMat"}, "values": {"sites": {"Hf1": {"Vzz_1e21_V_per_m2": 18.0, "asymmetry": 0.33, "isotope": "177Hf", "quadrupole_coupling_size_MHz": 1464, "highest_NQR_line_MHz": 310}, "Hf2": {"Vzz_1e21_V_per_m2": 16.1, "asymmetry": 0.54, "isotope": "177Hf", "quadrupole_coupling_size_MHz": 1308, "highest_NQR_line_MHz": 272}, "Hf3": {"Vzz_1e21_V_per_m2": 10.4, "asymmetry": 0.43, "isotope": "177Hf", "quadrupole_coupling_size_MHz": 849, "highest_NQR_line_MHz": 178}, "Hf4": {"Vzz_1e21_V_per_m2": 12.7, "asymmetry": 0.73, "isotope": "177Hf", "quadrupole_coupling_size_MHz": 1037, "highest_NQR_line_MHz": 209}, "Hf5": {"Vzz_1e21_V_per_m2": -10.4, "asymmetry": 0.79, "isotope": "177Hf", "quadrupole_coupling_size_MHz": 847, "highest_NQR_line_MHz": 169}, "Hf6": {"Vzz_1e21_V_per_m2": -11.5, "asymmetry": 0.72, "isotope": "177Hf", "quadrupole_coupling_size_MHz": 941, "highest_NQR_line_MHz": 190}, "Hf7": {"Vzz_1e21_V_per_m2": -14.1, "asymmetry": 0.88, "isotope": "177Hf", "quadrupole_coupling_size_MHz": 1148, "highest_NQR_line_MHz": 225}, "Ti": {"Vzz_1e21_V_per_m2": 3.83, "asymmetry": 0.84, "Vzz_axis": "at 72° to its shortest bond (to O)", "isotope": "49Ti", "quadrupole_coupling_size_MHz": 22.8, "highest_NQR_line_MHz": 4.52}, "O1": {"Vzz_1e21_V_per_m2": 1.93, "asymmetry": 0.44, "isotope": "17O", "quadrupole_coupling_size_MHz": 1.19, "highest_NQR_line_MHz": 0.346}, "O2": {"Vzz_1e21_V_per_m2": -2.57, "asymmetry": 0.57, "isotope": "17O", "quadrupole_coupling_size_MHz": 1.59, "highest_NQR_line_MHz": 0.451}, "O3": {"Vzz_1e21_V_per_m2": -2.1, "asymmetry": 0.66, "isotope": "17O", "quadrupole_coupling_size_MHz": 1.3, "highest_NQR_line_MHz": 0.364}, "O4": {"Vzz_1e21_V_per_m2": -3.26, "asymmetry": 0.45, "isotope": "17O", "quadrupole_coupling_size_MHz": 2.02, "highest_NQR_line_MHz": 0.583}, "O5": {"Vzz_1e21_V_per_m2": -2.37, "asymmetry": 0.7, "isotope": "17O", "quadrupole_coupling_size_MHz": 1.46, "highest_NQR_line_MHz": 0.407}, "O6": {"Vzz_1e21_V_per_m2": 2.06, "asymmetry": 0.54, "isotope": "17O", "quadrupole_coupling_size_MHz": 1.27, "highest_NQR_line_MHz": 0.364}, "O7": {"Vzz_1e21_V_per_m2": 1.79, "asymmetry": 0.39, "isotope": "17O", "quadrupole_coupling_size_MHz": 1.11, "highest_NQR_line_MHz": 0.323}, "O8": {"Vzz_1e21_V_per_m2": 3.93, "asymmetry": 0.81, "isotope": "17O", "quadrupole_coupling_size_MHz": 2.43, "highest_NQR_line_MHz": 0.664}, "O9": {"Vzz_1e21_V_per_m2": 2.63, "asymmetry": 0.39, "isotope": "17O", "quadrupole_coupling_size_MHz": 1.63, "highest_NQR_line_MHz": 0.474}, "O10": {"Vzz_1e21_V_per_m2": -3.12, "asymmetry": 0.26, "isotope": "17O", "quadrupole_coupling_size_MHz": 1.93, "highest_NQR_line_MHz": 0.571}, "O11": {"Vzz_1e21_V_per_m2": 2.44, "asymmetry": 0.19, "isotope": "17O", "quadrupole_coupling_size_MHz": 1.51, "highest_NQR_line_MHz": 0.451}, "O12": {"Vzz_1e21_V_per_m2": -3.08, "asymmetry": 0.34, "isotope": "17O", "quadrupole_coupling_size_MHz": 1.91, "highest_NQR_line_MHz": 0.559}, "O13": {"Vzz_1e21_V_per_m2": -3.31, "asymmetry": 0.67, "isotope": "17O", "quadrupole_coupling_size_MHz": 2.05, "highest_NQR_line_MHz": 0.572}, "O14": {"Vzz_1e21_V_per_m2": 2.1, "asymmetry": 0.07, "isotope": "17O", "quadrupole_coupling_size_MHz": 1.3, "highest_NQR_line_MHz": 0.39}, "O15": {"Vzz_1e21_V_per_m2": 1.98, "asymmetry": 0.26, "isotope": "17O", "quadrupole_coupling_size_MHz": 1.23, "highest_NQR_line_MHz": 0.363}, "O16": {"Vzz_1e21_V_per_m2": -3.08, "asymmetry": 0.6, "isotope": "17O", "quadrupole_coupling_size_MHz": 1.91, "highest_NQR_line_MHz": 0.538}}}, "ground_state": {"method": "r²SCAN", "program": "dft", "energy_above_hull_meV_per_atom": 38, "magnetic_order": "none"}, "notes_on_the_results": {"notes": ["Where the asymmetry is near 1, Vzz's sign and axis say little."]}, "run_times": {"this_property": ["r²SCAN single point with electric field gradients (24 atoms, 150 k-points): 25 s on 16 vCPUs (AMD EPYC)."]}}